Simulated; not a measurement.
{"formula": "YCu5", "space_group": "P6/mmm", "property": "phonon spectrum", "method": {"name": "harmonic phonons by finite displacements in r²SCAN", "program": "The DFT code for the forces and phonopy 4.13 for the interpolation, with our own scripts for the force constants and sums", "known_error": "In our tests on crystals that r²SCAN makes metals without moments, the entropy at 298 K was typically 2% from the measured one and at worst 13% too low (13 crystals), the highest optical frequency at Γ, without any longitudinal shift, typically 4% and at worst 14% (14), and the zone's boundary wasn't tested."}, "notes": ["The force constants are from frozen waves at 12 distinct wavevectors, on a superlattice that is at least 16 Å across.", "The electrons are smeared by 0.15 eV, which weakens any anomaly that comes from the Fermi surface.", "The sums over the modes are given whether or not the crystal survives to each temperature, and leave out anharmonicity, thermal expansion and the electrons' part.", "The k-points can move a metal's low modes far: in our tests a denser mesh raised one by half in one metal, and made a large imaginary one real in another.", "An instability that the Fermi surface causes between the calculated wavevectors could be missed, as could a weak one to a uniform strain.", "The Debye temperature is that of a Debye spectrum with the same mean frequency, and can lie far from the usual one, which rests on the sound waves.", "The dispersion's lines are in the reciprocal axes of the conventional cell, and run from Γ up to the wave that doubles the primitive cell. A point with * is interpolated, which is least sure for the lowest branches, and can make a real mode imaginary."], "caution": "The crystal's structure or ground state is in some doubt; see the notes after the results.", "structure": {"cell": {"a": 4.998, "c": 4.033}, "sites": [["Y", "1a", 0, 0, 0], ["Cu", "2c", "1/3", "2/3", 0], ["Cu", "3g", 0.5, 0, 0.5]], "relaxed_in": "r²SCAN", "starting_structure": "a measured one from the Crystallography Open Database"}, "values": {"has_imaginary_modes": false, "highest_frequency_cm-1": 292, "optical_frequencies_at_gamma_cm-1": [55, 107, 117, 117, 150, 150, 167, 167, 172, 172, 203, 210, 210, 264, 270], "frequencies_at_zone_boundary_cm-1": {"L": [62, 94, 104, 110, 119, 126, 134, 142, 153, 154, 169, 169, 173, 205, 206, 216, 242, 270], "M": [74, 78, 86, 93, 114, 132, 132, 138, 138, 149, 162, 172, 187, 194, 215, 236, 245, 252], "A": [87, 87, 92, 92, 102, 102, 102, 111, 150, 180, 180, 189, 189, 189, 208, 208, 212, 292]}, "dispersion_cm-1": {"(ζ, 0, 0)": {"ζ = 0": [0, 0, 0, 55, 107, 117, 117, 150, 150, 167, 167, 172, 172, 203, 210, 210, 264, 270], "ζ = 1/8*": [24, 25, 47, 63, 106, 114, 117, 150, 151, 167, 169, 170, 173, 209, 209, 210, 263, 267], "ζ = 1/4": [47, 48, 77, 90, 102, 110, 121, 149, 150, 154, 173, 173, 174, 205, 212, 220, 260, 260], "ζ = 3/8*": [64, 68, 88, 94, 112, 125, 128, 140, 142, 145, 170, 172, 181, 199, 214, 230, 250, 256], "ζ = 1/2": [74, 78, 86, 93, 114, 132, 132, 138, 138, 149, 162, 172, 187, 194, 215, 236, 245, 252]}, "(ζ, ζ, 0)": {"ζ = 0": [0, 0, 0, 55, 107, 117, 117, 150, 150, 167, 167, 172, 172, 203, 210, 210, 264, 270], "ζ = 1/6*": [55, 56, 81, 96, 109, 109, 121, 145, 149, 150, 173, 175, 175, 204, 212, 223, 256, 259], "ζ = 1/4": [74, 81, 95, 101, 111, 122, 131, 133, 138, 145, 172, 174, 179, 197, 219, 236, 244, 253], "ζ = 1/3*": [78, 99, 99, 112, 112, 119, 119, 120, 137, 157, 172, 176, 176, 195, 231, 231, 246, 246], "ζ = 1/2": [74, 78, 86, 93, 114, 132, 132, 138, 138, 149, 162, 172, 187, 194, 215, 236, 245, 252]}, "(0, 0, ζ)": {"ζ = 0": [0, 0, 0, 55, 107, 117, 117, 150, 150, 167, 167, 172, 172, 203, 210, 210, 264, 270], "ζ = 1/8*": [26, 26, 54, 77, 107, 117, 117, 139, 139, 168, 168, 183, 183, 200, 209, 209, 261, 274], "ζ = 1/4": [50, 50, 95, 105, 113, 113, 115, 123, 123, 171, 171, 186, 197, 197, 203, 203, 252, 283], "ζ = 3/8*": [71, 71, 103, 104, 104, 108, 108, 109, 158, 163, 176, 176, 195, 195, 205, 205, 232, 290], "ζ = 1/2": [87, 87, 92, 92, 102, 102, 102, 111, 150, 180, 180, 189, 189, 189, 208, 208, 212, 292]}}, "density_of_states": {"bin_width_cm-1": 20, "percent_of_modes": [0, 0, 1, 6, 10, 15, 11, 9, 14, 8, 12, 2, 6, 4, 1]}, "mean_frequency_cm-1": 156, "mean_frequency_by_element_cm-1": {"Y": 124, "Cu": 162}, "debye_temperature_of_the_mean_frequency_K": 299, "widest_gap_cm-1": 0, "zero_point_energy_meV_per_atom": 28.9, "vibrational_free_energy_meV_per_atom": {"50 K": 28, "100 K": 25, "200 K": 5, "298 K": -26, "600 K": -163, "1000 K": -405}, "vibrational_entropy_J_per_K_mol_atoms": {"50 K": 3.2, "100 K": 11.6, "200 K": 25.4, "298 K": 34.6, "600 K": 51.5, "1000 K": 64.2}, "isochoric_heat_capacity_J_per_K_mol_atoms": {"50 K": 7.5, "100 K": 16.6, "200 K": 22.3, "298 K": 23.7, "600 K": 24.6, "1000 K": 24.8}, "isochoric_specific_heat_at_298_K_J_per_g_K": 0.349, "mean_on_site_force_constant_N_per_m": {"Y": 90, "Cu": 110}, "rms_displacement_along_one_axis_at_298_K_Å": {"Y": 0.091, "Cu": 0.086}, "rms_displacement_along_one_axis_at_0_K_Å": {"Y": 0.042, "Cu": 0.044}, "rms_displacement_by_axis_at_298_K_Å": {"Y": {"c": 0.106, "perpendicular to c": 0.083}, "Cu": {"c": 0.078, "perpendicular to c": 0.09}}}, "ground_state": {"method": "r²SCAN", "program": "dft", "energy_above_hull_meV_per_atom": 0, "magnetic_order": "none"}, "notes_on_the_results": {"notes": ["The zone's boundary is listed only where a wave doubles the cell. The softest mode there has 70% of its kinetic energy on Cu and 30% on Y, and moves the atoms mostly perpendicular to c. Cu moves furthest.", "The spectrum has no gap wider than 6 cm⁻¹.", "The remaining notes are on the crystal's structure and ground state.", "Learned potentials relaxed some other structures of this formula and put them higher, and DFT didn't calculate them, so one may still be lower."]}, "run_times": {"this_property": ["r²SCAN single point (6 atoms, 12×12×12 k-mesh): 19 s on 4 vCPUs (AMD EPYC).", "r²SCAN single point, 43 runs: from 28 s (6 atoms, 12×12×12 k-mesh) to 2.6 min (24 atoms, 432 k-points) on 16 vCPUs (AMD EPYC), summing to 77 min.", "phonopy, phonon spectrum and thermal properties from given force constants (6 atoms): 2 s on 4 vCPUs (AMD EPYC).", "phonopy, phonon density of states from given force constants (6 atoms): 2 s on 4 vCPUs (AMD EPYC).", "phonopy, phonon dispersion from given force constants (6 atoms): 2 s on 4 vCPUs (AMD EPYC).", "Together these used 20 vCPU-hours."]}}